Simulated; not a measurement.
{"formula": "Rb2YTe3O12", "space_group": "R-3m", "property": "Bader charges", "method": {"name": "r²SCAN, with Bader's analysis of the density", "program": "our DFT code", "known_error": "In our tests on over 100 crystals, our DFT code's and VASP's mean charges of an element differed by 0.01 e in the median, and by about 0.3 e at most, in perchlorates, where our DFT code's match a calculation with all the electrons."}, "notes": ["A Bader charge is not an oxidation state: in a salt it's usually smaller, and in an alloy it also counts how the atoms share the space.", "Our own script averages the atoms' charges, and gives any maximum of the density on a bond between two like atoms of a non-metal or metalloid to those atoms.", "Electrons between the atoms, as in an electride, count as an atom's unless the density has a maximum there.", "The values leave out spin–orbit coupling.", "The remaining notes are on the crystal's structure and ground state.", "Without a U, r²SCAN can turn an insulating oxide or halide with moments into a metal.", "r²SCAN can give a metal moments that are too large, or that the real one lacks, and can choose the wrong order."], "caution": "The crystal's structure or ground state is in some doubt; see the notes after the results.", "values": {"mean_charges_e": {"Rb": 0.92, "Y": 2.3, "Te": 3.51, "O": -1.22}, "mean_basin_volumes_Å3": {"Rb": 29.5, "Y": 12.2, "Te": 8.4, "O": 15.8}}, "structure": {"cell": {"a": 7.32, "c": 18.592}, "sites": [["Rb", "6c", 0, 0, 0.3794], ["Y", "3a", 0, 0, 0], ["Te", "9d", 0.5, 0, 0.5], ["O", "18h", 0.1316, 0.8684, 0.1809], ["O", "18h", 0.1452, 0.8548, 0.9322]], "relaxed_in": "r²SCAN", "starting_structure": "a calculated one from the Alexandria database"}, "ground_state": {"method": "r²SCAN", "program": "our DFT code", "energy_above_hull_meV_per_atom": 47, "magnetic_order": "ferromagnetic", "kind_of_order_is_decided_in_this_method": false}, "notes_on_the_results": {"notes": ["The remaining notes are on the crystal's structure and ground state.", "The magnetic order is undecided, since the lowest states are too close to rank with confidence.", "The ground state's Fermi level lies about 0.2 eV below a gap of about 2.3 eV, with 1 hole between them for every 18 atoms."]}, "run_times": {"this_property": ["Our DFT code, r²SCAN single point with Bader charges (18 atoms, 7×7×7 k-mesh, spin-polarised): 36 s on 16 vCPUs (Intel Xeon)."]}}